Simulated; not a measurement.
{"formula": "ZrCoGe3", "space_group": "Pbcm", "property": "plasma frequency and Fermi velocity", "method": {"name": "r²SCAN", "program": "The DFT code and BoltzTraP2 26.3.1", "known_error": "In our tests on 28 metals, its plasma frequencies missed the measured ones by 13% in the median and were mostly too high, most of all in the magnets Fe and FeSn, at 1.7 and 2.6 times the measured."}, "notes": ["BoltzTraP2 interpolated the bands from 774 irreducible k-points. The sums over the Fermi surface are at 300 K, without spin–orbit coupling. The plasma frequency is Drude's, unscreened. All electrons are taken to have one mean free path λ, which isn't calculated. Correlations that make electrons heavier are left out.", "These are the figures of the magnetic order that is given, and can change much with that order.", "The remaining notes are on the crystal's structure and ground state.", "r²SCAN puts the magnetic metals Cr, Fe and Co too low in energy beside many of their compounds, so one that has been made can seem unstable, most of all where that element is among its competing phases.", "r²SCAN can give a metal moments that are too large, or that the real one lacks, and can choose the wrong order."], "caution": "The crystal's structure or ground state is in some doubt; see the notes after the results.", "values": {"plasma_frequency_eV": 2.58, "rms_fermi_velocity_1e5_m_per_s": 3.11, "resistivity_times_mean_free_path_1e-16_ohm_m2": 25.1, "lowest_plasma_frequency_eV": 1.91, "highest_plasma_frequency_eV": 2.89, "resistivity_times_mean_free_path_along_best_axis_1e-16_ohm_m2": 20.8, "resistivity_times_mean_free_path_along_worst_axis_1e-16_ohm_m2": 42.4}, "structure": {"cell": {"a": 11.302, "b": 5.393, "c": 5.328}, "sites": [["Zr", "4d", 0.194, 0.0024, 0.25], ["Co", "4c", 0.3962, 0.25, 0], ["Ge", "4c", 0.0011, 0.25, 0], ["Ge", "4d", 0.2776, 0.5184, 0.25], ["Ge", "4d", 0.4421, 0.8964, 0.25]], "relaxed_in": "r²SCAN", "starting_structure": "a calculated one from the Alexandria database"}, "ground_state": {"method": "r²SCAN", "program": "dft", "energy_above_hull_meV_per_atom": 24, "magnetic_order": "antiferromagnetic", "kind_of_order_is_decided_in_this_method": false}, "notes_on_the_results": {"notes": ["The plasma frequency is 2.89 eV along b, 2.84 along c and 1.91 along a, with a root mean square of 2.58. On their own k-mesh, these sums have 0.43 states per eV and atom at the Fermi level.", "The resistivity times λ is 20.8 × 10⁻¹⁶ Ω m² along c, 20.8 along b and 42.4 along a, with a harmonic mean of 25.1.", "The remaining notes are on the crystal's structure and ground state.", "The magnetic order is undecided, since the lowest states are too close to rank with confidence."]}, "run_times": {"this_property": ["r²SCAN single point with band energies, 8 runs (20 atoms, 294 k-points, spin-polarised): from 1.7 min (bands at 50 k-points) to 12 min (bands at 320 k-points) on 16 vCPUs (Intel Xeon), summing to 52 min.", "BoltzTraP2, band interpolation and Boltzmann transport, 4 runs (20 atoms, 20 bands): from 4 s (50 irreducible k-points) to 12 s (774 irreducible k-points) on 4 vCPUs (AMD EPYC), summing to 27 s.", "Together these used 14 vCPU-hours."]}}